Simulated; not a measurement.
{"formula": "AlF3", "space_group": "R-3c", "property": "point defect", "of": {"defect": "interstitial Al"}, "method": {"name": "r²SCAN supercell at one k-point, searched from several starting structures in PBEsol, relaxed in VASP, given its energies by single points in our DFT code, corrected for its size, and set against HSE06's band edges, with VASP's changes of energy in a larger supercell of 152 atoms", "program": "VASP 6.6.1 for the supercells' structures, with our DFT code for their energies, our DFT code for the band edges and the permittivity, and pydefect 0.10.1 for the correction", "known_error": "This sort of defect wasn't checked systematically, but donors' levels deeper than 0.1 eV were 0.4 eV from measured ones on average, and anion vacancies' 0.6 eV; formation energies were 0.5 eV off for Schottky and Frenkel pairs, nearly all in halides, and a like calculation of neutral oxygen vacancies was 0.8 eV off; those tests had no larger supercell. All those tests but the oxygen vacancies' had VASP's energies for the supercells, and not our DFT code's. The cells weren't relaxed again in our DFT code, which would usually change the energies only slightly. A capture's relaxation and emission peak are more sensitive to that."}, "notes": ["Charges from +3 to −1 were calculated, in a supercell of 64 atoms whose images lie 9.8 Å apart. There, at one mean-value k-point, away from Γ, VASP relaxed 14 defect structures with PBEsol, and then, with r²SCAN, the best at each charge that the defect held. A relaxation stops, often at its first step in the second functional, once it is predicted to gain under 4 meV more in the first or 8 meV in the second, and that gain is counted. One that runs out of steps may have up to 50 meV left. The size correction (after Kumagai and Oba) uses a static permittivity of 4.7 to 4.9 by axis.", "The remaining notes are on the crystal's structure and ground state.", "The gap of a halide in r²SCAN is typically 25 to 35% too narrow, by our tests."], "values": {"host_band_gap_eV": 10.51, "stable_charges": [3, 2, 1, -1], "further_charges_may_be_stable": true, "transition_levels": [{"charges": "+3/+2", "above_valence_band_eV": 6.32, "below_conduction_band_eV": 4.19}, {"charges": "+2/+1", "above_valence_band_eV": 6.37, "below_conduction_band_eV": 4.14}, {"charges": "+1/-1", "above_valence_band_eV": 9.39, "below_conduction_band_eV": 1.12}], "formation_energy_with_fermi_level_at_valence_band_top_eV": {"+3": -14.08, "+2": -7.76, "+1": -1.39, "0": 8.06, "-1": 17.4}, "formation_energy_with_fermi_level_in_mid_gap_eV": 1.68, "growth_for_these_energies": {"favours_the_defect": "most", "chemical_potentials_from_elements_at_0_K_eV": {"Al": 0.0}, "in_equilibrium_with": ["elemental Al"]}, "opposite_growth": {"chemical_potentials_from_elements_at_0_K_eV": {"Al": -12.21}, "in_equilibrium_with": ["F₂ gas at 1000 K and 1 bar"], "adds_to_formation_energy_eV": 12.21}, "unpaired_electrons": {"+3": 0, "+2": 1, "+1": 0, "-1": 0}, "capture_of_a_carrier": {"charge_before": 2, "captures": "hole", "zero_phonon_line_eV": 6.32, "relaxation_energy_eV": 3.2, "mean_phonon_energy_meV": 50, "huang_rhys_factor": 63.4, "classical_barrier_to_nonradiative_capture_eV": 0.76, "emission_peak_if_radiative_eV": 3.13, "emission_width_at_300_K_eV": 1.09}}, "structure": {"cell": {"a": 4.884, "c": 12.482}, "sites": [["Al", "6b", 0, 0, 0], ["F", "18e", 0.4136, 0, 0.25]], "relaxed_in": "r²SCAN", "starting_structure": "a measured one from the Crystallography Open Database"}, "ground_state": {"method": "r²SCAN", "program": "our DFT code", "energy_above_hull_meV_per_atom": 0, "magnetic_order": "none"}, "notes_on_the_results": {"notes": ["Aligned by the mean electrostatic potential, HSE06's valence-band top lies 1.17 eV below r²SCAN's, and its conduction-band bottom 0.26 eV above r²SCAN's, whose gap is 9.08 eV with the supercell's settings. Unless it is said below, a deep level stays put while those edges move, so its depth changes by that edge's shift.", "The formation energies and levels are from single points in our DFT code with r²SCAN, at the same k-point, on the structures that VASP relaxed: the perfect cell's and the defect's at charges of +3, +2, +1, 0 and −1. The elements' energies are our DFT code's too, as the chemical potentials are. The structures, the spins, the orbitals that decide which states count, the changes in the larger supercell and the relaxation that follows a capture are VASP's. So are r²SCAN's own gap and band edges above, and the energy by which the perfect crystal traps a carrier, which therefore compares only roughly with the energies here.", "With r²SCAN, VASP also relaxed the states that are stable or nearly so in a larger supercell, of 152 atoms whose images lie 12.5 Å apart, and corrected them likewise. That changed their energies by +0.08 eV at +3, −0.04 eV at +2, −0.07 eV at +1, −0.08 eV at 0 and −0.12 eV at −1. The results include those changes, while the structures, the relaxation that follows a capture and any other state's energy are the first cell's. Counting from the valence-band top, the first cell alone gave (+3/+1) at 6.42 eV; (+1/−1) at 9.42 eV.", "The level (+1/−1) takes more than one electron at once, but there the charge 0 lies 0.05 eV higher, so near that a negative U isn't shown.", "At a charge of +3, it has 6 F at 1.81 to 1.88 Å. At a charge of +2, with one unpaired electron and 60% of the atoms' spin on one Al, it has 6 F at 2.02 to 2.10 Å. At a charge of +1, it has 9 F at 2.23 to 2.58 Å. At a charge of −1, it has 3 F at 2.20 Å.", "At a charge of +2 the defect can capture a hole from the valence-band top, which frees 6.32 eV. The atoms then move, by 3.6 amu^½ Å in mass-weighted distance, and give 3.20 eV to phonons, so the emission peaks at 3.13 eV. Of that relaxation, 1.04 eV is the correction for the cell's size, mostly for the ions' polarisation beyond it. The motion and its forces are only those within the cell. By the forces that set off that motion, the phonons' mean energy is 50 meV, and so the Huang–Rhys factor is 63. That makes the band 0.95 eV wide at half its height in the cold, and 1.09 eV at 300 K. The two states' parabolas cross 0.76 eV up, which is the classical barrier to capture without light. Any error in HSE06's gap passes into these energies. Stiff modes rule the phonons' mean energy, so the Huang–Rhys factor is a lower bound. The hole is taken from its band's edge, though by this method it first traps itself in this crystal, by 1.62 eV, which would lower the zero-phonon line by as much. In our tests in GaN, this method's emission peaks were 0.15 to 0.9 eV too low.", "F₂ is taken as no richer than at 1000 K and 1 bar, and all else is at 0 K. With the Fermi level less than 4.69 eV above the valence-band top its energy is below zero, so it would form until it had pushed the Fermi level back.", "The size correction reaches 4.6 eV in the first supercell, so the energy at a charge of +3 and +2 is less sure. The charge +2 is stable by only 0.02 eV, which is within this method's error, so it may not be stable at all. Each charge's spin was chosen in PBEsol, at a k-point that splits degenerate levels, so a higher one may be the true one. Only the nearest neighbours are listed, so longer bonds may be left out. HSE06 often makes so wide a gap too narrow, by a few tenths of an eV or, in the widest, by over 2 eV, so levels may lie further from one edge or both than is given, and one just inside the true gap may be missed. The edges' error also passes into the formation energies of charged states, and of those with a shallow or localised carrier."]}, "run_times": {"this_property": ["Our DFT code, r²SCAN single point, 7 runs: from 4 s (8 atoms, 5×5×5 k-mesh) to 44 s (65 atoms, 1 k-point, spin-polarised) on 4 vCPUs, summing to 2.7 min.", "Our DFT code, HSE06 single point with band energies (8 atoms, 4×4×4 k-mesh, bands at 1 k-point): 8 s on 16 vCPUs (AMD EPYC).", "Our DFT code, r²SCAN single point with band energies (8 atoms, 6×6×6 k-mesh, bands at 4 k-points): 4 s on 4 vCPUs (AMD EPYC).", "Our DFT code, r²SCAN DFPT Γ-point phonons, permittivity and Born charges with their ground state (8 atoms, 5×5×5 k-mesh, 5×5×5 k-mesh for the density and further k-points of its own for the field's response): 8 s on 16 vCPUs (AMD EPYC).", "pydefect, finite-size charge corrections, 22 runs: 2 to 3 s each on 4 vCPUs, summing to 47 s.", "Its runs, timed or not, include those on the perfect crystal, and any on an element, but not those behind its hull of competing phases."]}}